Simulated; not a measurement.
{"formula": "C24H20O4PRe", "space_group": "I-4", "property": "Bader charges", "method": {"name": "r²SCAN+rVV10, with Bader's analysis of the density", "program": "our DFT code", "known_error": "In our tests on over 100 crystals, our DFT code's and VASP's mean charges of an element differed by 0.01 e in the median, and by about 0.3 e at most, in perchlorates, where our DFT code's match a calculation with all the electrons."}, "notes": ["Sites are numbered by element in the order of the structure's list, and are given only where an element's atoms differ by 0.05 e or more.", "A Bader charge is not an oxidation state: in a salt it's usually smaller, and in an alloy it also counts how the atoms share the space.", "Our own script averages the atoms' charges, and gives any maximum of the density on a bond between two like atoms of a non-metal or metalloid to those atoms.", "The values leave out spin–orbit coupling.", "The remaining notes are on the crystal's structure and ground state.", "In a crystal of molecules, the gap in r²SCAN+rVV10 was typically 35 to 45% narrower than by G₀W₀ in our tests."], "caution": "The crystal's structure or ground state is in some doubt; see the notes after the results.", "values": {"mean_charges_e": {"Re": 2.9, "H": 0.08, "C": -0.15, "P": 2.81, "O": -0.96}, "charges_of_unlike_sites_e": {"H1": 0.12, "H2": 0.07, "H3": 0.08, "H4": 0.07, "H5": 0.09, "C1": -0.04, "C2": -0.02, "C3": -0.75, "C4": -0.03, "C5": -0.02, "C6": -0.04}, "mean_basin_volumes_Å3": {"Re": 12.5, "H": 6.4, "C": 11.7, "P": 6.3, "O": 19.4}}, "structure": {"cell": {"a": 12.287, "c": 6.788}, "sites": [["Re", "2a", 0, 0, 0], ["H", "8g", 0.0107, 0.261, 0.2963], ["H", "8g", 0.0324, 0.6661, 0.9554], ["H", "8g", 0.0836, 0.8623, 0.523], ["H", "8g", 0.0942, 0.2357, 0.7388], ["H", "8g", 0.2209, 0.7916, 0.7556], ["C", "8g", 0.0481, 0.7058, 0.3985], ["C", "8g", 0.054, 0.3519, 0.962], ["C", "8g", 0.0708, 0.5945, 0.4052], ["C", "8g", 0.1025, 0.7762, 0.5251], ["C", "8g", 0.1254, 0.2967, 0.8392], ["C", "8g", 0.18, 0.7363, 0.6558], ["P", "2c", 0, 0.5, 0.25], ["O", "8g", 0.1054, 0.9552, 0.852]], "relaxed_in": "r²SCAN+rVV10", "starting_structure": "a measured one from the Crystallography Open Database"}, "ground_state": {"method": "r²SCAN+rVV10", "program": "our DFT code", "energy_above_hull_meV_per_atom": 208, "magnetic_order": "none"}, "notes_on_the_results": {"notes": ["The remaining notes are on the crystal's structure and ground state.", "The crystal's relaxation moved far from the starting structure."]}, "run_times": {"this_property": ["Our DFT code, r²SCAN+rVV10 single point with Bader charges (50 atoms, 81 k-points): 37 s on 16 vCPUs (AMD EPYC)."]}}